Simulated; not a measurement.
{"property": "core-level binding energies and their shifts (XPS)", "surface": "bare β-Si₃N₄(0001)", "species": "SiHMe3 (trimethylsilane), adsorbed whole. 1 of its H is bonded to 1 Si of the surface.", "structure_from": "r²SCAN+rVV10 in our DFT code relaxed it, after a search with a learned potential. It's the lowest structure found in which the adsorbate stays whole, but the search also met a lower product of a reaction. In that functional it lies at -1.49 eV from the clean slab and the free adsorbate.", "series": ["Core levels after adsorption of trimethylsilyl compounds, Me3SiX, on bare β-Si₃N₄(0001), changing the group X", "Core levels after adsorption of the methylsilanes on bare β-Si₃N₄(0001), changing the number of methyl groups", "Core levels after adsorption of SiHMe3 on β-Si₃N₄(0001), changing how the surface is ended"], "slab": "The slab was cut from the bulk crystal, with five atomic planes. Its lowest layers are held at the bulk's places, and their cut bonds are capped with H. Its top was annealed with the learned potential PET-MAD-S 1.6, and r²SCAN+rVV10 then chose among several forms. Here its cell has 46 Si, 60 N, 28 H and 3 C in all, on 1.50 nm², which makes 0.67 of the added species per nm². This is the cleaved face, whose threefold Si and twofold N atoms have states in the gap. The crystal's own narrow channels run straight through the slab, to its held back. The clean face is metastable, as a rearranged form of a slab of 123 atoms lies about 1.5 eV lower in r²SCAN+rVV10.", "definition": "A binding energy is the energy that takes one electron out of that atom's core shell, with the other electrons relaxed and the nuclei held, as in the main line of an X-ray photoelectron spectrum (XPS). It counts from the clean face's vacuum level, with the substrate's own lines held where they are on the clean face, as spectra are aligned in practice. A measured spectrum counts from the sample's Fermi level, and so lies several eV lower, so it's the distances between the lines here, the substrate's included, that compare with one. A shift is this line less the other, so that a positive one is a higher binding energy. Its initial-state part is the change in the depth of the shell's Kohn–Sham level without a hole, and its final-state part is the rest, which is negative where the hole is better screened. Satellites, multiplets and vibrations are left out.", "method": "Plane-wave PAW DFT in VASP 6.6.1, in r²SCAN, HSE06 and PBEsol, all on that one structure, with a cutoff of 450 eV, real-space projectors, Gaussian smearing of 0.05 eV, the Γ point, and the Coulomb kernel cut off across the vacuum. The PAW files are Si_GW, N_GW, H and C. Each energy is the difference of two self-consistent total energies, with and without the hole (ΔSCF). The hole is spherical and has no spin, and the rest of the core is frozen. The runs have no spin. The electron leaves the slab. Our own classical correction turns the thin slab, with a hole in every cell, into a thick solid with one hole. It treats the hole as a charge in a layered dielectric (after Komsa and Pasquarello, Phys. Rev. Lett. 110, 095505, 2013), whose permittivity is the slab's own answer to a field in r²SCAN. With a hole the bands' fillings are held, with few or no empty bands, so VASP's warnings of too few bands and of their order are expected. The energy is minimised until a step gains under 3 meV, or for at most 16 steps (twice, if those still gain over 30), in PBEsol from the ground state's orbitals, and then in each other functional from the last one's. That aims at the state which grows out of the ground state, though where the hole pulls an empty level down, electrons can drift into it. Charges are Bader's, from critic2, and count the hole's own. They're only a rough guide to a shift, since a hole makes its atom's basin swell, and the border between two atoms of one element moves easily. So a species' gain of Bader electrons overstates what the hole draws from the slab, most of all where its atom is bonded to the surface. A bond here is a distance within about 0.4 Å of the sum of two covalent radii.", "scale": "The calculation gives only differences, so each functional is made to match one measured line of each element, which no shift depends on: Si 2p3/2 at 107.1 eV in SiH4 gas (our estimate from the 107.3 eV that Ozaki et al., 2016 give for Si 2p, which we take for the doublet's centre); C 1s at 290.84 eV in CH4 gas (as given by Wang and Chong, 2025); N 1s at 405.52 eV in NH3 gas (as given by Jana and Herbert, 2023).", "known_errors": "Our lab check was on OH, water and small molecules on oxides, half of them on TiO₂. r²SCAN missed 14 measured shifts between two lines of one element in one sample by 0.30 eV on average, or 11% of their mean size (HSE06 by 0.31 eV and PBEsol by 0.29 eV), and by 1.1 at most, and had the right sign in 14 of the 14 of 0.2 eV or more. It missed 4 distances between lines of unlike elements by 0.34 eV on average, or 0.16% (HSE06 by 0.26 eV and PBEsol by 0.53 eV), and by 0.5 at most. That met our own marks. It had no case like this one, with such a species on this sort of substrate, so these values' errors may be larger. On the molecules by which we chose the PAW files, r²SCAN's shifts differed on average from those of all-electron PySCF, whose whole core relaxes, by 0.18 eV for Si (7%; 6 molecules; 0.11 eV in the final-state part alone), 0.05 eV for C (1%; 10 molecules; 0.03 eV in the final-state part alone) and 0.04 eV for N (1%; 8 molecules; 0.02 eV in the final-state part alone). In tests on a few insulators and semiconductors, a line moved by 0.03 eV on average and 0.16 at most with the holes twice as far apart, at the same coverage (21 holes, in PBEsol); by 0.03 eV on average and 0.10 at most with a thicker slab (9 holes, in PBEsol); by 0.01 eV on average and 0.08 at most with a finer k-mesh (15 holes, in PBEsol); by 0.03 eV on average and 0.13 at most with a cutoff of 600 eV and exact projectors (9 holes, in r²SCAN). Between our thin slabs of one compound, the distance of the substrate's own lines from each other varies by up to about 0.4 eV (0.7 in SrTiO₃). No shift of a surface species from a free molecule was checked against measurements, and such a one also has the error of the face's vacuum level. The lines are for this coverage, and include the field of the species in the other cells. In three PBEsol tests outside metals, a quarter of the coverage moved a line by 0.14 to 0.37 eV, or 14 to 27% of the species' change to the vacuum level. A line also depends on its structure: bonds 0.02 Å shorter moved one molecule's Hf 4f by 0.22 eV.", "substrate": {"about": "Its own lines are of a hole on one atom near the clean slab's middle, which is only 3 Å under its outermost atoms, moved by their initial-state shifts to the mean of that element's atoms there.", "binding_energy_eV": {"Si 2p3/2": {"r²SCAN": 106.81, "HSE06": 106.81, "PBEsol": 106.73}, "N 1s": {"r²SCAN": 402.64, "HSE06": 402.66, "PBEsol": 402.81}}, "standard_deviation_of_those_atoms'_levels_in_r²SCAN_eV": {"Si": 0.15, "N": 0.25}, "electronic_permittivity_in_the_slab's_middle_in_r²SCAN": 4.3, "change_of_the_vacuum_level_from_the_clean_face's_in_r²SCAN_eV": -0.92}, "lines": [{"line": "Si 2p3/2", "atom": "Si1", "which_is": "Si in SiHMe3, bonded to H and 3 C", "atoms_like_it_with_itself": 1, "bond_lengths_ang": {"H": [1.59], "C": [1.84, 1.85, 1.85]}, "height_over_the_clean_face's_outermost_heavy_atom_ang": 2.3, "binding_energy_eV": {"r²SCAN": 106.86, "HSE06": 106.95, "PBEsol": 106.79}, "shifts": [{"from": "the substrate's own line", "eV": {"r²SCAN": 0.05, "HSE06": 0.14, "PBEsol": 0.07}, "initial-state_part_in_r²SCAN_eV": -0.1, "final-state_part_in_r²SCAN_eV": 0.15}, {"from": "free SiHMe3's Si bonded to H and 3 C", "eV": {"r²SCAN": 0.89, "HSE06": 0.97, "PBEsol": 0.8}, "initial-state_part_in_r²SCAN_eV": 2.27, "final-state_part_in_r²SCAN_eV": -1.38}], "in_r²SCAN": {"bader_charge_without_and_with_the_hole_e": [2.74, 1.74], "species'_gain_of_bader_electrons_with_the_hole": 0.2, "correction_for_the_hole's_images_already_included_eV": 2.23}}, {"line": "C 1s", "atom": "C2", "which_is": "C in SiHMe3, bonded to 3 H and Si", "atoms_like_it_with_itself": 3, "bond_lengths_ang": {"H": [1.09, 1.09, 1.09], "Si": [1.85]}, "height_over_the_clean_face's_outermost_heavy_atom_ang": 2.5, "binding_energy_eV": {"r²SCAN": 290.1, "HSE06": 290.13, "PBEsol": 290.11}, "shifts": [{"from": "free SiHMe3's C bonded to 3 H and Si", "eV": {"r²SCAN": 0.18, "HSE06": 0.2, "PBEsol": 0.13}, "initial-state_part_in_r²SCAN_eV": 1.35, "final-state_part_in_r²SCAN_eV": -1.17}], "in_r²SCAN": {"bader_charge_without_and_with_the_hole_e": [-0.76, -1.42], "species'_gain_of_bader_electrons_with_the_hole": 0.11, "range_of_the_like_atoms'_initial-state_shifts_from_this_one_eV": [-0.16, 0.05], "correction_for_the_hole's_images_already_included_eV": 2.3}}, {"line": "Si 2p3/2", "atom": "Si3", "which_is": "surface Si bonded to H and 3 N", "atoms_like_it_with_itself": 1, "bond_lengths_ang": {"H": [1.6], "N": [1.62, 1.72, 1.79]}, "height_over_the_clean_face's_outermost_heavy_atom_ang": -0.3, "binding_energy_eV": {"r²SCAN": 106.88, "HSE06": 106.95, "PBEsol": 106.78}, "shifts": [{"from": "the substrate's own line", "eV": {"r²SCAN": 0.07, "HSE06": 0.14, "PBEsol": 0.06}, "initial-state_part_in_r²SCAN_eV": 0.17, "final-state_part_in_r²SCAN_eV": -0.1}], "in_r²SCAN": {"bader_charge_without_and_with_the_hole_e": [2.97, 2.75], "correction_for_the_hole's_images_already_included_eV": 1.93}}], "agreement_of_the_functionals": {"shifts_whose_sign_they_agree_on": 2, "shifts_whose_sign_they_disagree_on": 0, "other_shifts_within_0.1_eV_of_zero_in_one_or_more": 2, "their_mean_span": "0.10 eV, or 34% of the shifts' mean size"}, "clean_face's_top_atoms'_binding_energies_in_r²SCAN_eV": ["Si bonded to 3 N, 0.5 Å deep: 107.24", "Si bonded to 4 N, 1.6 Å deep: 106.64"], "structure": {"about": "In Å, with z along the outward normal. The atoms with lines are numbered, and the rest of the species and the slab's nearest atoms follow.", "cell_ang": [[13.158, 0.0, 0.0], [-6.579, 11.395, 0.0], [0.0, 0.0, 22.0]], "atoms": ["Si1 0.00 0.00 0.00", "C2 -1.35 -1.25 0.17", "Si3 -0.63 1.28 -2.67", "H 0.06 0.38 -1.54", "C -0.42 1.62 0.80", "H 0.34 2.38 0.62", "H -0.50 1.47 1.88", "H -1.39 1.99 0.44", "C 1.74 -0.57 0.23", "H 2.44 0.24 0.02", "H 1.96 -1.39 -0.45", "H 1.88 -0.92 1.26", "H -0.96 -2.27 0.16", "H -1.89 -1.09 1.11", "H -2.07 -1.15 -0.65", "N -2.24 1.37 -2.56", "N 0.02 0.47 -4.05", "N 0.20 2.83 -2.36", "N 0.22 -1.96 -2.57", "Si -3.14 1.45 -3.95", "Si -0.50 1.24 -5.51", "N 2.66 1.44 -2.56", "N -3.90 -2.35 -2.56", "Si 1.86 2.81 -2.82", "Si 0.69 -1.14 -3.98", "Si -0.60 4.28 -2.83", "Si -0.60 -3.31 -2.83", "N -2.22 1.40 -5.49", "N 0.21 2.84 -5.49", "N 4.34 -2.38 -2.55", "N -1.75 4.16 -4.06", "Si -4.69 -0.98 -2.82"]}, "run_times": ["the ground state of a slab in VASP, in PBEsol and then r²SCAN and then HSE06, with its answer to a field (137 atoms): 1,248 s on 16 vCPUs (AMD EPYC).", "a core hole of a slab in VASP, in PBEsol and then r²SCAN and then HSE06, 3 runs (137 atoms): 716 to 1,566 s each on 16 vCPUs (AMD EPYC, Intel Xeon)."]}